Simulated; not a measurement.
{"formula": "CoMn2Te4", "space_group": "C2/m", "property": "band gap", "method": {"name": "HSE06, without phonons or spin–orbit coupling", "program": "dft", "known_error": "In our tests HSE06 left no gap in two magnets that are measured to have one of about 1 eV or more."}, "notes": ["The calculation keeps the crystal's symmetry, so it could miss a gap that needs orbitals or charges to order, or atoms to pair.", "The remaining notes are on the crystal's structure and ground state.", "r²SCAN can give a metal moments that are too large, or that the real one lacks, and can choose the wrong order."], "structure": {"cell": {"a": 13.463, "b": 4.095, "c": 6.984, "beta": 120.92}, "sites": [["Co", "2a", 0, 0, 0], ["Mn", "4i", 0.2539, 0, 0.2702], ["Te", "4i", 0.1128, 0, 0.4479], ["Te", "4i", 0.3767, 0, 0.0387]], "relaxed_in": "r²SCAN", "starting_structure": "a calculated one from the Alexandria database"}, "values": {"band_gap_eV": 0.0}, "ground_state": {"method": "r²SCAN", "program": "dft", "energy_above_hull_meV_per_atom": 85, "band_gap_eV": 0.0, "band_gap_with_spin_orbit_eV": 0.0, "magnetic_order": "ferromagnetic"}, "notes_on_the_results": {"notes": ["Neither spin has a gap at the Fermi level in HSE06."]}, "run_times": {"this_property": ["HSE06 single point with band energies, 2 runs (7 atoms, 108 k-points, bands at 9 k-points, spin-polarised): 62 s each on 16 vCPUs (AMD EPYC).", "PBEsol+U single point, 2 runs (7 atoms, 16 k-points, spin-polarised): 6 to 9 s each on 4 vCPUs (AMD EPYC).", "PBEsol+U search for the lowest filling of the orbitals (7 atoms, 16 k-points, spin-polarised, light settings): 23 s on 4 vCPUs (AMD EPYC).", "Together these used 36 vCPU-minutes."]}}